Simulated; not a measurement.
{"series": "Gases through monolayer 1H-MoS₂ with a 21.8° tilt boundary of pentagons and heptagons, with S–S bonds", "what_changes": "the gas", "about": "These values are gathered from the members' own records, and the series may have further members that aren't given here. A pair of members is compared in the methods that have both. The methods disagree on it if two put it in opposite orders, each by more than any stated margin, and it's otherwise too close to tell if one is within that margin. Signs are counted likewise. A percentage is null where the mean size is within the margin. Agreement between methods doesn't show that they're right.", "quantities": [{"quantity": "the highest saddle on the lowest way through that was found, over the free gas and the empty sheet (negative where it's no barrier to a molecule that comes from the gas), in eV", "methods_and_checks": ["Plane-wave PAW DFT in VASP 6.6.1, on a neutral, free-standing sheet. r²SCAN+rVV10 (in TaS₂ and NbS₂, rev-vdW-DF2) relaxed the minima and paths, which the learned potential PET-MAD-S 1.6 proposed, and the other functionals are single points at its structures. Energies are static, with no zero-point terms. This kind missed four of its five marks against measurements, in r²SCAN+rVV10, one of them only for want of two rates. The barriers out of bilayer silica's cage for Ar, Kr and Xe are 1% under, 11% over and 22% over those that we infer from release temperatures on Ru (Zhong et al., Adv. Funct. Mater. 29, 1806583), so their rise from Ar to Xe is 57% too steep. Ten wells on graphene are 19% deeper in all than values scaled from graphite's, and neon's twice as deep. Three wells' heights are within 4%. Of twelve measured limits on rates through perfect sheets, ten are met, and for two we have no rate. We found no measured barrier for a known vacancy, boundary or hole, so those are unchecked. The search can miss a lower path or minimum. Eight random cases were searched again, harder and from another seed: seven gave the same within 2 meV, and one a top 16% higher. In cells 1.8 times as large, three cases on graphene and h-BN had tops and wells within 7%. The other functionals are at the main one's lattice constant, so part of their spread is strain. In graphene and h-BN, RPBE gains about 0.8 eV for each Å by which the sheet's bonds lengthen in all, which can be most of a low barrier, and rev-vdW-DF2 a third of that. On the chalcogenides that turns the relaxations' noise into up to 0.01 eV, or all of helium's well. "], "members": [{"member": "H₂", "note": "On the way one of the gas's own bonds stretches to 2.2 Å, and then forms again.", "r²SCAN+rVV10": 2.27, "HSE06+D3(BJ)": 2.11, "rev-vdW-DF2": 2.17, "RPBE+D3(0)": 2.2}, {"member": "H₂O", "note": "The gas bonds to the opening on its way, so it may stay there, and block it or react further, instead of passing. On the way one of the gas's own bonds stretches to 2.2 Å, and then forms again. The search met a minimum in which the gas has broken, 2.08 eV over the free gas in r²SCAN+rVV10, which includes any change in the sheet's own form.", "r²SCAN+rVV10": 3.05, "HSE06+D3(BJ)": 3.23, "rev-vdW-DF2": 2.91, "RPBE+D3(0)": 3.39}, {"member": "HF", "note": "There is no barrier to give, as the learned potential found no way on which the gas came through whole and left the sheet's atoms in their places. DFT didn't test that."}, {"member": "Ne", "note": "A run on the finer k-mesh gave no result, so all values are from the coarser one.", "r²SCAN+rVV10": 3.63, "HSE06+D3(BJ)": 3.68}, {"member": "N₂", "note": "The gas bonds to the opening on its way, so it may stay there, and block it or react further, instead of passing. The search met a minimum in which the gas has bonded to the sheet, 3.65 eV over the free gas in r²SCAN+rVV10, which includes any change in the sheet's own form.", "r²SCAN+rVV10": 4.57, "HSE06+D3(BJ)": 4.77, "rev-vdW-DF2": 4.23, "RPBE+D3(0)": 4.67}, {"member": "O₂", "note": "There is no barrier to give, as the learned potential found no way on which the gas came through whole and left the sheet's atoms in their places. DFT didn't test that. The search met a minimum in which the gas has broken, 2.19 eV under the free gas in r²SCAN+rVV10, which includes any change in the sheet's own form. The barrier to that wasn't calculated. At the bonded minimum the guest has pulled one of the sheet's atoms from its place."}, {"member": "Ar", "note": "There is no barrier to give, as a single point at the top, of the empty sheet or of the free gas gave no result. A run on the finer k-mesh gave no result, so all values are from the coarser one."}], "agreement": {"margin": 0.05, "all methods": {"on_each_member's_sign": {"agree": 4, "disagree": 0}, "on_each_pair's_order": {"agree": 6, "disagree": 0}}, "HSE06+D3(BJ) against r²SCAN+rVV10": {"on_each_member's_sign": {"agree": 4, "disagree": 0}, "on_each_pair's_order": {"agree": 6, "disagree": 0}, "mean_difference": 0.0675, "mean_absolute_difference_as_percent_of_the_mean_size": 4.4, "mean_absolute_difference_in_changes_between_members_as_percent_of_their_mean_size": 16.2}, "rev-vdW-DF2 against r²SCAN+rVV10": {"on_each_member's_sign": {"agree": 3, "disagree": 0}, "on_each_pair's_order": {"agree": 3, "disagree": 0}, "mean_difference": -0.193, "mean_absolute_difference_as_percent_of_the_mean_size": 5.9, "mean_absolute_difference_in_changes_between_members_as_percent_of_their_mean_size": 10.4}, "RPBE+D3(0) against r²SCAN+rVV10": {"on_each_member's_sign": {"agree": 3, "disagree": 0}, "on_each_pair's_order": {"agree": 3, "disagree": 0}, "mean_difference": 0.123, "mean_absolute_difference_as_percent_of_the_mean_size": 5.2, "mean_absolute_difference_in_changes_between_members_as_percent_of_their_mean_size": 17.8}}}, {"quantity": "the lowest unbonded minimum that was found at the opening before any hump of the way through, from above, over the free gas and the empty sheet (negative where it binds), in eV", "methods_and_checks": ["Plane-wave PAW DFT in VASP 6.6.1, on a neutral, free-standing sheet. r²SCAN+rVV10 (in TaS₂ and NbS₂, rev-vdW-DF2) relaxed the minima and paths, which the learned potential PET-MAD-S 1.6 proposed, and the other functionals are single points at its structures. Energies are static, with no zero-point terms. This kind missed four of its five marks against measurements, in r²SCAN+rVV10, one of them only for want of two rates. The barriers out of bilayer silica's cage for Ar, Kr and Xe are 1% under, 11% over and 22% over those that we infer from release temperatures on Ru (Zhong et al., Adv. Funct. Mater. 29, 1806583), so their rise from Ar to Xe is 57% too steep. Ten wells on graphene are 19% deeper in all than values scaled from graphite's, and neon's twice as deep. Three wells' heights are within 4%. Of twelve measured limits on rates through perfect sheets, ten are met, and for two we have no rate. We found no measured barrier for a known vacancy, boundary or hole, so those are unchecked. The search can miss a lower path or minimum. Eight random cases were searched again, harder and from another seed: seven gave the same within 2 meV, and one a top 16% higher. In cells 1.8 times as large, three cases on graphene and h-BN had tops and wells within 7%. The other functionals are at the main one's lattice constant, so part of their spread is strain. In graphene and h-BN, RPBE gains about 0.8 eV for each Å by which the sheet's bonds lengthen in all, which can be most of a low barrier, and rev-vdW-DF2 a third of that. On the chalcogenides that turns the relaxations' noise into up to 0.01 eV, or all of helium's well. "], "members": [{"member": "H₂", "r²SCAN+rVV10": -0.05, "HSE06+D3(BJ)": -0.085, "rev-vdW-DF2": -0.062, "RPBE+D3(0)": -0.074}, {"member": "H₂O", "r²SCAN+rVV10": -0.228, "HSE06+D3(BJ)": -0.219, "rev-vdW-DF2": -0.201, "RPBE+D3(0)": -0.172}, {"member": "HF", "r²SCAN+rVV10": -0.204, "HSE06+D3(BJ)": -0.181, "rev-vdW-DF2": -0.177, "RPBE+D3(0)": -0.155}, {"member": "Ne", "r²SCAN+rVV10": -0.068, "HSE06+D3(BJ)": -0.047, "rev-vdW-DF2": -0.043, "RPBE+D3(0)": -0.039}, {"member": "N₂", "r²SCAN+rVV10": -0.112, "HSE06+D3(BJ)": -0.157, "rev-vdW-DF2": -0.111, "RPBE+D3(0)": -0.124}, {"member": "O₂", "r²SCAN+rVV10": -0.13, "rev-vdW-DF2": -0.113, "RPBE+D3(0)": -0.098}, {"member": "Ar", "r²SCAN+rVV10": -0.114, "HSE06+D3(BJ)": -0.145, "rev-vdW-DF2": -0.108, "RPBE+D3(0)": -0.104}], "agreement": {"margin": 0.02, "all methods": {"on_each_member's_sign": {"agree": 7, "disagree": 0}, "on_each_pair's_order": {"agree": 16, "disagree": 0, "too_close_to_tell": 5}}, "rev-vdW-DF2 against r²SCAN+rVV10": {"on_each_member's_sign": {"agree": 7, "disagree": 0}, "on_each_pair's_order": {"agree": 17, "disagree": 0, "too_close_to_tell": 4}, "mean_difference": 0.013, "mean_absolute_difference_as_percent_of_the_mean_size": 12.7, "mean_absolute_difference_in_changes_between_members_as_percent_of_their_mean_size": 22.8}, "RPBE+D3(0) against r²SCAN+rVV10": {"on_each_member's_sign": {"agree": 7, "disagree": 0}, "on_each_pair's_order": {"agree": 16, "disagree": 0, "too_close_to_tell": 5}, "mean_difference": 0.02, "mean_absolute_difference_as_percent_of_the_mean_size": 23.4, "mean_absolute_difference_in_changes_between_members_as_percent_of_their_mean_size": 46.6}, "HSE06+D3(BJ) against r²SCAN+rVV10": {"on_each_member's_sign": {"agree": 6, "disagree": 0}, "on_each_pair's_order": {"agree": 13, "disagree": 0, "too_close_to_tell": 2}, "mean_difference": -0.00967, "mean_absolute_difference_as_percent_of_the_mean_size": 21.1, "mean_absolute_difference_in_changes_between_members_as_percent_of_their_mean_size": 42.2}}}]}